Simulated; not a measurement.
{"material": "Fddd TiGe₂(111) on I4₁/amd Sn(100)", "family": "joints between two conductors", "design": {"substrate": "Sn", "film": "TiGe2", "fit": 1}, "method": "One abrupt interface between two stoichiometric slabs in vacuum, at 0 K, with the film strained to the substrate. Indices are on the axes of each space group's standard setting. Each crystal was relaxed beforehand in r²SCAN+rVV10 in VASP. The learned potential PET-MAD ranked its faces and endings, and with D3 chose the arrangement, and but for magnetic metals and some other magnets set the film's thinning and inner displacements and each slab's far face, which DFT holds as they are. r²SCAN+rVV10 in our DFT code (PAW, 480 eV, dipole correction) relaxed up to 6 Å on each side of the interface, and the same atoms of each slab alone, for up to three pairs of endings. The values are those of the pair with the highest work of separation less the cost of its two cuts, which is the potential's less what the bare slabs gain in DFT.", "check_against_measurements": {"summary": "The works were compared with published values for 30 pairs. The 6 pairs of solid elements, whose values rest on estimated surface energies, were 0.27 J/m² off (root mean square), but the 24 of a metal on a carbide, nitride or boride, mostly measured as liquid drops and then raised by 28% (the median by which the solid metals' calculated surface energies exceed their liquids' measured surface tensions), were 1.3 J/m² too high on average, and their differences hardly beat predicting none (1.15 against 1.26 J/m²). The work functions of 41 faces, nearly all of elements, were 0.31 eV off, and 0.11 eV too low on average. Works between other compounds, and the distance, are unchecked. About a fifth of the library was added after this comparison: most of its magnets, ordered alloys and semimetals, every crystal of over 24 atoms, and those with Pr, Nd or a noble gas.", "properties": {"work of separation": {"bar": "missed, with an error in a change of 1.18 J/m², against a bar of 0.45 and 1.44 for predicting no change", "least_change_taken_as_resolved": "1.45 J/m²"}, "contact potential": {"bar": "missed, with an error in a change of 0.41 eV, against a bar of 0.30 and 0.82 for predicting no change", "least_change_taken_as_resolved": "0.45 eV"}}}, "warnings": ["Nothing tests how far the two crystals would react in time, or whether this interface could be grown. Other faces, endings or oxygen contents can give very different values."], "caution": "Some of these results are doubtful; see the notes after them.", "substrate": {"formula": "Sn", "space_group": "I4_1/amd", "lattice_lengths_A": [5.836, 5.836, 3.185], "face": "(100)", "cells_in_the_ending": 1, "outer_planes_before_relaxing": "Sn₂, Sn₂ at 2.9 Å", "bare_work_function_eV": 4.08}, "film": {"formula": "TiGe2", "space_group": "Fddd", "lattice_lengths_A": [5.016, 8.589, 8.74], "face": "(111)", "cells_in_the_ending": 1, "outer_planes_before_relaxing": "Ge, Ge at 1.0 Å, Ti at 1.3 Å, Ti at 2.3 Å", "on_the_relaxed_bare_face": "each element's outermost atom lies at a depth of 0.0 Å for Ge and 1.1 Å for Ti", "note": "The lattice lengths are the unstrained crystal's, and the bare levels the strained film's.", "bare_work_function_eV": 4.44}, "fit": "3 cells of TiGe₂(111) on 4 of Sn(100), with [01-1] along [001], in 74.4 Å² and 86 atoms; the film is strained by +4.1% and −1.8% in the plane and −0.3% along its normal", "values": {"work_of_separation_J_per_m2": 1.11, "shortest_distance_across_A": 2.74, "contact_potential_eV": 0.36}, "standard_errors": {}, "definitions": {"work_of_separation_J_per_m2": "The energy to part the interface into two relaxed slabs, with the film still strained.", "shortest_distance_across_A": "The shortest distance between an atom of the substrate and one of the film.", "contact_potential_eV": "The film's work function less the substrate's, on the bare faces that join."}, "search": ["the learned potential PET-MAD, with D3's dispersion, relaxed 32 placings, and has a work of separation of 1.13 J/m² for this one", "Sn ends, before relaxing and in one cell of its face, in Sn₂, Sn₂ at 2.9 Å", "TiGe₂ ends, before relaxing and in one cell of its face, in Ge, Ge at 1.0 Å, Ti at 1.3 Å, Ti at 2.3 Å"], "other_endings": [], "bonding": "shortest distance across 2.74 Å (Ge–Sn, the film's atom first); contacts within 1.17 times their covalent radii and 0.7 Å of both atoms' shortest: Ge–Sn 13.4 per nm² at 2.74–2.96 Å, Ti–Sn 6.7 per nm² at 2.84–3.35 Å", "structure": {"cell_A": [[-6.371, 0.0, 0.0], [-3.185, -11.673, 0.0], [0.0, 0.0, 34.56]], "symbols": "Sn Sn Sn Sn Sn Sn Sn Sn Sn Sn Sn Sn Sn Sn Sn Sn Sn Sn Sn Sn Sn Sn Sn Sn Sn Sn Sn Sn Sn Sn Sn Sn Ge Ge Ti Ti Ge Ge Ge Ge Ti Ti Ge Ge Ge Ge Ti Ti Ge Ge Ge Ge Ti Ti Ge Ge Ge Ge Ti Ti Ge Ge Ge Ge Ti Ti Ge Ge Ge Ge Ti Ti Ge Ge Ge Ge Ti Ti Ge Ge Ge Ge Ti Ti Ge Ge", "substrate_atoms": 32, "positions_from_the_learned_potential_A": [[-3.62, -2.91, 6.56], [-6.81, -5.83, 6.6], [-5.42, -5.84, 9.32], [-4.95, -2.92, 9.3], [-3.78, -2.96, 12.19], [-6.42, -5.82, 12.33], [-6.37, -5.67, 15.5], [-4.68, -2.75, 15.26], [-6.81, -2.91, 6.56], [-3.62, -5.83, 6.6], [-2.24, -5.84, 9.32], [-1.76, -2.92, 9.3], [-6.86, -2.91, 12.04], [-3.17, -5.86, 12.54], [-3.3, -5.6, 15.62], [-1.66, -2.98, 14.77], [-3.62, -8.75, 6.56], [-6.81, -11.67, 6.6], [-2.24, -0.0, 9.32], [-4.95, -8.76, 9.3], [-3.84, -8.76, 12.67], [-3.35, -0.01, 12.22], [-1.68, -0.08, 14.64], [-5.14, -8.73, 15.59], [-6.81, -8.75, 6.56], [-3.62, -11.67, 6.6], [-5.42, -0.0, 9.32], [-8.13, -8.76, 9.3], [-6.78, -8.74, 11.97], [-9.52, -11.63, 12.14], [-8.3, -11.52, 15.53], [-7.97, -8.74, 14.72], [-6.43, -8.15, 28.0], [-3.77, -8.33, 27.36], [-4.97, -6.02, 26.97], [-8.2, -6.8, 26.07], [-6.04, -8.33, 25.57], [-6.1, -5.24, 24.76], [-3.97, -6.78, 24.45], [-7.2, -7.58, 23.43], [-5.04, -9.11, 23.15], [-5.06, -6.07, 22.17], [-2.96, -7.59, 21.81], [-6.12, -8.44, 20.9], [-7.16, -6.08, 20.54], [-3.98, -6.82, 19.39], [-5.16, -4.52, 19.33], [-5.0, -9.24, 18.43], [-6.25, -7.05, 18.02], [-2.79, -7.97, 17.02], [-3.24, -4.26, 28.0], [-6.96, -4.44, 27.36], [-1.78, -2.13, 26.97], [-5.02, -2.91, 26.07], [-2.85, -4.44, 25.57], [-2.92, -1.35, 24.76], [-7.15, -2.89, 24.45], [-4.02, -3.69, 23.43], [-1.85, -5.21, 23.15], [-1.9, -2.18, 22.16], [-6.12, -3.72, 21.9], [-3.0, -4.58, 20.87], [-3.98, -2.2, 20.49], [-0.92, -3.03, 19.77], [-1.88, -0.66, 19.32], [-1.81, -5.37, 18.23], [-3.18, -3.2, 17.81], [-6.81, -3.12, 17.32], [-6.43, -0.37, 28.0], [-3.77, -0.55, 27.36], [-8.15, -9.91, 26.97], [-5.02, -10.69, 26.07], [-6.04, -0.55, 25.57], [-2.92, -9.13, 24.76], [-7.15, -10.67, 24.45], [-4.02, -11.47, 23.43], [-5.04, -1.32, 23.15], [-8.22, -9.95, 22.17], [-6.16, -11.51, 21.81], [-6.12, -0.67, 20.88], [-3.96, -9.98, 20.62], [-7.17, -10.73, 19.46], [-8.28, -8.41, 19.39], [-4.97, -1.45, 18.22], [-3.05, -10.88, 18.04], [-5.95, -11.32, 17.08]], "relaxed_positions_A": [[-3.62, -2.91, 6.56], [-6.81, -5.83, 6.6], [-5.42, -5.84, 9.32], [-4.95, -2.92, 9.3], [-3.8, -2.95, 12.21], [-6.5, -5.82, 12.36], [-6.4, -5.7, 15.51], [-4.65, -2.67, 15.32], [-6.81, -2.91, 6.56], [-3.62, -5.83, 6.6], [-2.24, -5.84, 9.32], [-1.76, -2.92, 9.3], [-6.86, -2.91, 12.02], [-3.26, -5.84, 12.53], [-3.34, -5.55, 15.64], [-1.63, -2.96, 14.76], [-3.62, -8.75, 6.56], [-6.81, -11.67, 6.6], [-2.24, -0.0, 9.32], [-4.95, -8.76, 9.3], [-3.74, -8.74, 12.3], [-3.43, -0.0, 12.22], [-1.67, -0.04, 14.63], [-5.23, -8.83, 15.71], [-6.81, -8.75, 6.56], [-3.62, -11.67, 6.6], [-5.42, -0.0, 9.32], [-8.13, -8.76, 9.3], [-6.75, -8.73, 12.02], [-9.57, -11.64, 12.14], [-8.32, -11.47, 15.61], [-8.1, -8.71, 14.69], [-6.42, -8.17, 28.06], [-3.77, -8.35, 27.42], [-4.96, -6.04, 27.03], [-8.19, -6.82, 26.13], [-6.03, -8.35, 25.63], [-6.09, -5.26, 24.83], [-3.96, -6.8, 24.51], [-7.2, -7.6, 23.5], [-5.03, -9.13, 23.22], [-5.08, -6.09, 22.22], [-2.97, -7.6, 21.86], [-6.13, -8.46, 20.96], [-7.18, -6.11, 20.61], [-4.01, -6.84, 19.46], [-5.17, -4.55, 19.36], [-5.03, -9.24, 18.51], [-6.28, -7.05, 18.06], [-2.85, -7.92, 17.07], [-3.24, -4.28, 28.06], [-6.95, -4.46, 27.42], [-1.78, -2.15, 27.03], [-5.01, -2.93, 26.13], [-2.84, -4.46, 25.63], [-2.91, -1.37, 24.83], [-7.15, -2.91, 24.51], [-4.01, -3.71, 23.5], [-1.84, -5.24, 23.22], [-1.91, -2.19, 22.23], [-6.13, -3.74, 21.93], [-3.0, -4.59, 20.93], [-3.99, -2.22, 20.57], [-0.92, -3.04, 19.78], [-1.91, -0.69, 19.36], [-1.82, -5.36, 18.33], [-3.15, -3.16, 17.92], [-6.77, -3.17, 17.32], [-6.42, -0.39, 28.06], [-3.77, -0.57, 27.42], [-8.15, -9.93, 27.03], [-5.01, -10.71, 26.13], [-6.03, -0.57, 25.63], [-2.91, -9.15, 24.83], [-7.15, -10.69, 24.51], [-4.01, -11.49, 23.5], [-5.03, -1.34, 23.22], [-8.24, -9.97, 22.23], [-6.17, -11.52, 21.85], [-6.12, -0.69, 20.94], [-3.96, -10.01, 20.67], [-7.2, -10.76, 19.5], [-8.29, -8.44, 19.42], [-5.01, -1.47, 18.31], [-3.09, -10.87, 18.07], [-5.97, -11.3, 17.13]], "largest_force_eV_per_A": 0.033}, "notes_on_the_results": {"warnings": ["In the joined cell, through much of the slab of Sn, some distances between neighbours have changed by about 0.3 Å beyond any strain, so it may no longer have the structure that is named."]}, "run_times": ["structure search with the learned potential PET-MAD and D3 (86 atoms): 171 s on 16 vCPUs (AMD EPYC).", "r²SCAN+rVV10 relaxation of a slab in our DFT code, 3 runs (32 to 86 atoms): 34 to 267 s each on 16 vCPUs (Intel Xeon).", "r²SCAN+rVV10 single point of a slab in our DFT code, 3 runs (32 to 86 atoms): 57 to 194 s each on 16 vCPUs (Intel Xeon)."]}